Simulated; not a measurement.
{"formula": "Rb6BaCl8", "space_group": "Fm-3m", "property": "spin–orbit splittings at the band edges", "method": {"name": "r²SCAN with spin–orbit coupling", "program": "dft", "known_error": "In our tests on 11 semiconductors with no atom heavier than tellurium, r²SCAN's split-off energies were typically 5% under the measured ones (in Carrier and Wei, arXiv:cond-mat/0403409), while its gaps are usually too narrow, and its spin splittings have had only one test against measurement (Sakano et al., arXiv:1205.3005)."}, "notes": ["The bands, and so the gap, were made self-consistent with spin–orbit coupling, with no atom moved.", "The crystal has an inversion, which with time reversal keeps every level twofold, so no band's spins are split.", "The remaining notes are on the crystal's structure and ground state.", "The gap of a halide in r²SCAN+rVV10 is typically 25 to 35% too narrow, by our tests."], "values": {"r²SCAN_gap_without_the_coupling_eV": 5.81, "r²SCAN_gap_with_the_coupling_eV": 5.77, "valence_top_at": "Γ", "conduction_bottom_at": "Γ", "valence_spin_splitting_meV": 0, "valence_spin_splitting_coefficient_α_eV_Å": 0, "conduction_spin_splitting_meV": 0, "conduction_spin_splitting_coefficient_α_eV_Å": 0}, "structure": {"cell": {"a": 13.141}, "sites": [["Rb", "24d", 0, 0.25, 0.25], ["Ba", "4a", 0, 0, 0], ["Cl", "8c", 0.25, 0.25, 0.25], ["Cl", "24e", 0.231, 0, 0]], "relaxed_in": "r²SCAN+rVV10", "starting_structure": "a calculated one from the Alexandria database"}, "ground_state": {"method": "r²SCAN+rVV10", "program": "dft", "energy_above_hull_meV_per_atom": 43, "magnetic_order": "none"}, "notes_on_the_results": {"notes": ["Without the coupling, the valence edge at Γ is a threefold level. With it, the second pair of levels there lies under 1 meV lower than the first, and the third 48 meV lower. The closest fit to one threefold level has a split-off energy of 48 meV. That doesn't count as a value, since without the coupling another level lies only 51 meV beyond it, and may be among those pairs.", "Without the coupling, the conduction edge isn't a threefold level that lies clear of the other bands, so it gets no split-off energy."]}, "run_times": {"this_property": ["r²SCAN single point, 2 runs (15 atoms): 5 s (16 k-points) and 11 s (4×4×4 k-mesh) on 4 vCPUs.", "r²SCAN single point with band energies, 2 runs (15 atoms, 16 k-points): 11 s (bands at 6 k-points) and 38 s (bands at 22 k-points) on 4 vCPUs (Intel Xeon).", "r²SCAN+SOC single point with band energies (15 atoms, 16 k-points, with a search for the band edges over many further k-points): 9 s on 16 vCPUs (AMD EPYC).", "Together these used 6.7 vCPU-minutes."]}}